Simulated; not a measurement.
{"formula": "Sr2CoMoO6", "space_group": "C2/m", "property": "core-level shift in X-ray photoemission", "of": {"line": "Sr 3d", "reference": "strontium, in space group 225"}, "method": {"name": "r²SCAN without a U or spin–orbit coupling, with a core electron taken out of one atom in a supercell of 60 atoms, and the valence electrons relaxed (ΔSCF). Our own script subtracts the reference crystal's result", "program": "VASP 6.6.1, with our DFT code and pydefect 0.10.1 for a charged supercell's images", "known_error": "Our only tests on magnets were ten lines of Fe, Co, Ni, NiO, Co₃Sn₂S₂, CuBi₂O₄ and VN (to which r²SCAN gives moments), of which divalent Cu's lay 1.5 eV below the measured one, and the others from 0.7 below to 0.4 above, while in ionic oxides without moments most lines were about 1 eV too high."}, "notes": ["The hole leaves the supercell charged. The screening part includes a correction of +0.39 eV for its periodic images, with the electrons' permittivity of 5.9 that our DFT code gives in PBEsol+U.", "Counted from the valence band's top, as the known error's measurements of such crystals are too, a shift tells as much of that top as of the atom's charge. Counted from the Fermi level, as most spectra are, the line would lie higher by up to that top's real distance from the conduction band. The top is r²SCAN's, whose error differs between kinds of state, so a small shift between two crystals with unlike tops may be the functional's.", "A positive shift is a higher binding energy than the reference's. The initial-state part is from the level's depth in the ground state, and the screening part is positive where the hole is screened less well than in the reference. Satellites, vibrations and surfaces are left out.", "The level's depth is from the crystal's own cell, and the screening part from two runs of the supercell with the same settings, with the hole and without. There the hole's atom is a species of its own, and the others may have softer PAW files.", "The reference was calculated at its measured structure.", "The remaining notes are on the crystal's structure and ground state.", "In our tests on oxides, the gap in r²SCAN with a U missed measured ones by 0.5 eV on average, and was about as often too wide as too narrow.", "r²SCAN+U can choose the wrong magnetic order, or give one to a crystal that really has none.", "With a U, an order of the d orbitals can distort a crystal far more than it really does."], "values": {"binding_energy_from_the_valence_band_top_eV": 132.83, "binding_energy_shift_eV": -1.37, "initial_state_part_eV": -2.87, "screening_part_eV": 1.5, "counted_from": "the valence band's top", "reference_counted_from": "the Fermi level"}, "structure": {"cell": {"a": 9.689, "b": 5.58, "c": 5.632, "beta": 125.52}, "sites": [["Sr", "4i", 0.2512, 0, 0.7553], ["Co", "2a", 0, 0, 0], ["Mo", "2d", 0, 0.5, 0.5], ["O", "4i", 0.2602, 0, 0.3149], ["O", "8j", 0.0289, 0.2593, 0.7677]], "relaxed_in": "r²SCAN+U (U = 2.3 eV on Co and 2.7 eV on Mo)", "starting_structure": "a calculated one from the Materials Project"}, "ground_state": {"method": "r²SCAN+U", "program": "our DFT code", "energy_above_hull_meV_per_atom": 0, "magnetic_order": "antiferromagnetic"}, "notes_on_the_results": {"notes": ["The spins were started in the crystal's antiferromagnetic order, but without its U. The reference, strontium, is calculated with no moments allowed, so any shift includes what the moments themselves do.", "The remaining notes are on the crystal's structure and ground state.", "The crystal's relaxation began in space group Fm-3m with 10 atoms in the primitive cell, and didn't keep that symmetry."]}, "run_times": {"this_property": ["Our DFT code, PBEsol+U DFPT permittivity and Born charges with their ground state (20 atoms, 147 k-points, further k-points of its own for the field's response, spin-polarised): 5.0 min on 16 vCPUs (AMD EPYC).", "pydefect, image-charge correction: 2 s on 4 vCPUs (Intel Xeon).", "Its runs, timed or not, include those on its reference."]}}